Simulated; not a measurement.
{"formula": "K4CrO5", "space_group": "I4", "property": "band gap", "method": {"name": "HSE06, without phonons or spin–orbit coupling, but for the values that name the coupling", "program": "dft", "known_error": "We have no test on chromates, and in our tests on 35 oxides of other early transition metals with wide gaps, HSE06 lay 1.0 eV above the measured edge of absorption on average."}, "notes": ["The chromate ion also absorbs light below this gap, by an excitation within the ion, so the gap is no edge of absorption.", "HSE06's band edges were sought on its k-mesh, at points where the ground state's bands lie at or near their edges, and where its own levels pointed to a narrower gap. So a place that symmetry doesn't fix is usually taken from those bands, and is only rough.", "Coordinates of k are in the reciprocal axes of the conventional cell."], "values": {"band_gap_eV": 2.71, "gap_type": "indirect, but nearly direct", "valence_top_at": "zone-boundary point k = (1, 0, 0)", "conduction_bottom_at": "zone-boundary point k = (0.5, 0, 0.5)", "least_direct_gap_eV": 2.73, "least_direct_gap_at": "near k = (0.25, 0.67, 0)", "band_gap_with_spin_orbit_eV": 2.71}, "structure": {"cell": {"a": 7.848, "c": 5.413}, "sites": [["K", "8c", 0.1011, 0.2978, 0], ["Cr", "2a", 0, 0, 0.4404], ["O", "2a", 0, 0, 0.1335], ["O", "8c", 0.0685, 0.2121, 0.5148]], "relaxed_in": "r²SCAN", "starting_structure": "a calculated one from the Alexandria database"}, "ground_state": {"method": "r²SCAN", "program": "dft", "energy_above_hull_meV_per_atom": 92, "band_gap_eV": 1.5, "magnetic_order": "none"}, "notes_on_the_results": {"notes": ["Spin–orbit coupling doesn't change the gap in r²SCAN on this structure, and so is taken not to change HSE06's."]}, "run_times": {"this_property": ["HSE06 single point with band energies (10 atoms, 5×5×5 k-mesh, bands at 5 k-points): 29 s on 16 vCPUs (Intel Xeon).", "r²SCAN+SOC single point with band energies (10 atoms, 48 k-points, with a search for the band edges over many further k-points): 22 s on 16 vCPUs (Intel Xeon).", "Together these used 14 vCPU-minutes.", "Of these, the runs added for a study of the band edges with spin–orbit coupling (methods run: r²SCAN+SOC) used 5.9 vCPU-minutes.", "A calculation may also rest on runs that weren't added for it."]}}